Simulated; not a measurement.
{"formula": "Be(NO3)2·4H2O", "space_group": "I-42d", "property": "orbital make-up of the electronic states", "method": {"name": "r²SCAN+rVV10, with Löwdin's projections of the states", "program": "our DFT code", "known_error": "In our tests on 61 crystals, our DFT code and VASP agreed within 0.05 eV on a centre and 1 point on a share nine times in ten, but another choice of orbitals often changes a share by 10 to 60% of itself, and typically moves a centre by 0.1 eV, or by 0.3 for an early metal's d and 0.7 for a metal's p."}, "notes": ["Our DFT code projects the states on free atoms' orbitals, made orthogonal by Löwdin's method, and our own script averages over energy, so counts and shares are approximate.", "A shell's centre is the mean energy of the middle 80% of its filled states, over all its element's atoms, and its marks are the means around their 10% and 90% points. Its count includes its share of the bonds, so a formally empty shell has one too.", "What a shell has below the lowest energy that is counted, as in the 2s bands of N, O and F, is left out, so its count can be short.", "Energies are from the valence-band top, and states are counted down to −12 eV. A shell may have gaps between its marks, so its centre is a mean and needn't be a level. Weight in a distant band can pull a mark far out, and the centre too.", "The shares of the highest filled and the lowest empty state are means over any states that are degenerate with them. Those within 0.3 eV can differ, since a flatter band nearby can outweigh that state.", "The rest of the states lies in shells that aren't named, such as most elements' outer s, or in no orbital, as between the atoms.", "The remaining notes are on the crystal's structure and ground state.", "In a crystal of molecules, the gap in r²SCAN+rVV10 was typically 35 to 45% narrower than by G₀W₀ in our tests."], "structure": {"cell": {"a": 11.51, "c": 6.045}, "sites": [["N", "8d", 0.3063, 0.25, 0.125], ["H", "16e", 0.0166, 0.1401, 0.7343], ["H", "16e", 0.1127, 0.6449, 0.406], ["Be", "4a", 0, 0, 0], ["O", "8d", 0.196, 0.25, 0.125], ["O", "16e", 0.0336, 0.6124, 0.3954], ["O", "16e", 0.1414, 0.1578, 0.5848]], "relaxed_in": "r²SCAN+rVV10", "starting_structure": "a calculated one from the Materials Project"}, "values": {"filled_shells": {"N 2p": {"electrons_per_atom": 1.8, "centre_eV": -7.55, "lower_mark_eV": -8.4, "upper_mark_eV": -6.7}, "H 1s": {"electrons_per_atom": 0.4, "centre_eV": -7.44, "lower_mark_eV": -9.4, "upper_mark_eV": -4.8}, "O 2p": {"electrons_per_atom": 4.7, "centre_eV": -3.63, "lower_mark_eV": -8.1, "upper_mark_eV": -0.8}}, "shares_within_0.3_eV_of_the_valence_band_top_percent": {"O 2p": 99, "the rest": 1}, "shares_within_0.3_eV_of_the_conduction_band_bottom_percent": {"O 2p": 56, "N 2p": 38, "H 1s": 1, "the rest": 4}, "shares_of_the_highest_filled_state_percent": {"O 2p": 100}, "shares_of_the_lowest_empty_state_percent": {"O 2p": 53, "N 2p": 37, "H 1s": 4, "the rest": 7}}, "ground_state": {"method": "r²SCAN+rVV10", "program": "our DFT code", "energy_above_hull_meV_per_atom": 0, "magnetic_order": "none"}, "run_times": {"this_property": ["Our DFT code, r²SCAN+rVV10 single point with density of states (42 atoms, 5×5×5 k-mesh, 11×11×11 k-mesh for the density of states): 95 s on 16 vCPUs (AMD EPYC)."]}}